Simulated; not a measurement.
{"formula": "Ca3InP3", "space_group": "Pnma", "property": "Seebeck coefficient against doping and temperature", "of": {"carriers": "holes"}, "method": {"name": "Boltzmann equation at a constant relaxation time, on r²SCAN's bands with spin–orbit coupling", "program": "The DFT code and BoltzTraP2 26.3.1", "known_error": "In our only tests with gaps over 1 eV in r²SCAN, on three oxides and TiCoSb, whose gaps reach 2.2 eV, it fell short of all 14 measured coefficients, typically by a third. Our checks add no k-points between the lines that a note describes, so a value can occasionally be off by several times what they show, above all where many bands cross near an edge, as in a supercell."}, "notes": ["Each mass is that of one parabolic band with as many holes and the same conductivity or Seebeck coefficient.", "The values without an axis are for grains of all orientations side by side.", "While one sign of carrier conducts, the coefficient depends on how the relaxation time changes with energy, and not on its length. The second set of values has scattering in proportion to the density of states, which in doped crystals missed measurements by more, nearly always falling short, and sometimes had the wrong sign.", "The highest power factor is sought among the dopings of 10¹⁷ to 10²¹ per cm³ that give the coefficient the carriers' own sign, and leave the Fermi level within 0.5 eV of the gap.", "Doping only moves the Fermi level in the static crystal's bands, which is crude at 10²¹ per cm³. Phonon drag and polarons are left out, and whether the crystal can be so doped or so heated isn't calculated.", "The remaining notes are on the crystal's structure and ground state.", "The gap in r²SCAN is typically 20 to 30% too narrow, by our tests."], "values": {"net_doping_per_cm3": [1e+18, 1e+19, 1e+20, 1e+21], "seebeck_coefficient_microvolt_per_K": {"300 K": [455, 265, 118, 25], "600 K": [571, 375, 193, 65], "900 K": [637, 442, 252, 103]}, "seebeck_coefficient_with_scattering_by_density_of_states_microvolt_per_K": {"300 K": [377, 188, 56, -28], "600 K": [486, 290, 115, -14], "900 K": [548, 355, 166, 13]}, "seebeck_coefficient_by_axis_microvolt_per_K": {"a": {"300 K": [473, 282, 127, 14], "600 K": [581, 384, 197, 41], "900 K": [631, 435, 242, 68]}, "b": {"300 K": [438, 248, 105, 39], "600 K": [562, 366, 191, 83], "900 K": [641, 447, 260, 124]}, "c": {"300 K": [497, 307, 139, -2], "600 K": [588, 390, 196, null], "900 K": [633, 435, 240, null]}}, "conductivity_over_relaxation_time_1e18_per_ohm_m_s": {"300 K": [0.048, 0.46, 4.0, 20], "600 K": [0.037, 0.37, 3.4, 19], "900 K": [0.029, 0.28, 2.6, 17]}, "conductivity_over_relaxation_time_by_axis_1e18_per_ohm_m_s": {"a": {"300 K": [0.023, 0.23, 2.2, 12], "600 K": [0.02, 0.2, 1.9, 10], "900 K": [0.016, 0.16, 1.5, 8.6]}, "b": {"300 K": [0.094, 0.89, 6.6, 36], "600 K": [0.065, 0.64, 5.6, 34], "900 K": [0.049, 0.48, 4.5, 31]}, "c": {"300 K": [0.027, 0.27, 3.1, 13], "600 K": [0.027, 0.27, 2.6, 13], "900 K": [0.021, 0.21, 2.0, 11]}}, "undoped_seebeck_coefficient_microvolt_per_K": {"600 K": -412, "900 K": -358}, "undoped_seebeck_coefficient_with_scattering_by_density_of_states_microvolt_per_K": {"600 K": -680, "900 K": -549}, "undoped_seebeck_coefficient_by_axis_microvolt_per_K": {"a": {"600 K": -444, "900 K": -385}, "b": {"600 K": -563, "900 K": -463}, "c": {"600 K": 547, "900 K": 391}}, "undoped_conductivity_over_relaxation_time_1e18_per_ohm_m_s": {"600 K": 1.6e-05, "900 K": 0.002}, "undoped_conductivity_over_relaxation_time_by_axis_1e18_per_ohm_m_s": {"a": {"600 K": 8.8e-06, "900 K": 0.0012}, "b": {"600 K": 3.3e-05, "900 K": 0.0043}, "c": {"600 K": 5.4e-06, "900 K": 0.00064}}, "undoped_carriers_of_each_sign_per_cm3": {"600 K": 140000000000000.0, "900 K": 2.1e+16}, "fermi_level_below_the_valence_band_top_eV": {"300 K": [-0.07, -0.01, 0.09, 0.29], "600 K": [-0.21, -0.09, 0.05, 0.26], "900 K": [-0.38, -0.2, -0.01, 0.23]}, "conductivity_mass_in_electron_masses": {"300 K": [0.59, 0.61, 0.7, 1.4], "600 K": [0.75, 0.76, 0.83, 1.5], "900 K": [0.99, 1.0, 1.1, 1.7]}, "seebeck_mass_in_electron_masses": {"300 K": [0.74, 0.77, 0.95, 0.84], "600 K": [0.92, 0.92, 0.98, 1.1], "900 K": [1.0, 1.0, 1.1, 1.2]}, "highest_power_factor_over_relaxation_time_1e10_W_per_m_K2_s": {"300 K": 5.6, "600 K": 13, "900 K": 21}, "doping_at_that_power_factor_per_cm3": {"300 K": 1e+20, "600 K": 2e+20, "900 K": 4e+20}, "seebeck_coefficient_at_that_power_factor_microvolt_per_K": {"300 K": 111, "600 K": 154, "900 K": 160}, "gap_of_these_bands_eV": 1.31}, "structure": {"cell": {"a": 12.064, "b": 4.145, "c": 13.512}, "sites": [["Ca", "4c", 0.0665, 0.25, 0.1016], ["Ca", "4c", 0.2698, 0.25, 0.2896], ["Ca", "4c", 0.3471, 0.25, 0.0053], ["In", "4c", 0.0508, 0.25, 0.7], ["P", "4c", 0.0511, 0.25, 0.367], ["P", "4c", 0.1028, 0.25, 0.8865], ["P", "4c", 0.2526, 0.25, 0.6287]], "relaxed_in": "r²SCAN", "starting_structure": "a calculated one from the Materials Project"}, "ground_state": {"method": "r²SCAN", "program": "dft", "energy_above_hull_meV_per_atom": 0, "magnetic_order": "none"}, "notes_on_the_results": {"notes": ["The bands have a gap of 1.31 eV, against a gap of 1.31 eV without spin–orbit coupling.", "The sums count the calculated bands' states within 1.2 eV of the band edges, with BoltzTraP2's limit on the Fermi function's argument (fd._FD_XMAX) set to 60. For the second set, our script finds the mean squared velocity at each energy in bins of 0.005 meV, on up to eight randomly shifted k-meshes.", "BoltzTraP2 interpolated the bands from 196 k-points that symmetry leaves distinct, and misses further points near the edges by about 2 meV. The crystal's lattice planes lie up to 13.5 Å apart, so each k-point near a band edge was put on a line of 12 across the zone, at right angles to those planes. As a check, the sums were repeated with lines of half as many, and with a Fourier series that is smoother from one line to the next, each time with other random shifts. That changes the given tables of Seebeck coefficients and conductivities by 5% or less, with a coefficient's size taken as at least 86 μV/K and at most 500. Any that it changes by over 5%, or doesn't give, is null, as is an axis's coefficient wherever its conductivity is. So is any mass or power factor that rests on one, or itself changes by over 10%, or whose best doping isn't settled.", "The undoped values hang on the gap, and the coefficient above all on the assumption that electrons and holes have the same relaxation time. At 600 and 900 K they hold only for a perfect crystal, since a real one's defects can outnumber so few carriers. At 300 K so few carriers cross the gap that they aren't given."]}, "run_times": {"this_property": ["r²SCAN+SOC single point with band energies, 3 runs (28 atoms, 20 k-points): from 49 s (bands at 20 k-points) to 2.0 min (bands at 76 k-points) on 16 vCPUs (AMD EPYC), summing to 4.4 min.", "r²SCAN+SOC single point with band energies (28 atoms, 20 k-points, bands at 78 k-points): 4.3 min on 16 vCPUs (Intel Xeon).", "BoltzTraP2, band interpolation and Boltzmann transport, 3 runs (28 atoms, 27 bands): from 10 s to 10 s (both of those: 196 irreducible k-points) on 4 vCPUs (Intel Xeon), summing to 30 s.", "Together these used 2.3 vCPU-hours."]}}